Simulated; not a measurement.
{"formula": "HfSe2S", "space_group": "P2_1/m", "property": "electric field gradients and quadrupole couplings", "method": {"name": "r²SCAN+rVV10", "program": "dft", "known_error": "In our tests on 74 crystals, 83 quadrupole couplings of various elements lay typically 10% from the measured ones, and within 25% four times in five, though small ones can be far off."}, "notes": ["The gradients are for atoms at rest. Vzz is the tensor's principal value of largest size. A coupling is the size of eQVzz/h, for the isotope's tabulated quadrupole moment Q (Stone, IAEA, INDC(NDS)-0833, 2021). A site's number counts its element's sites in the structure's order.", "Spin–orbit coupling is left out, which can move the gradients at and beside Hf. In our tests it moved some heavy elements' by next to nothing, and Bi's in Bi₂Se₃ by over half."], "caution": "Some of these results are doubtful; see the notes after them.", "structure": {"cell": {"a": 5.252, "b": 3.671, "c": 9.333, "beta": 97.67}, "sites": [["Hf", "2e", 0.2165, 0.25, 0.3534], ["Se", "2e", 0.0535, 0.25, 0.8219], ["Se", "2e", 0.6078, 0.25, 0.8287], ["S", "2e", 0.7377, 0.25, 0.4511]], "relaxed_in": "r²SCAN+rVV10", "starting_structure": "a calculated one from the Open Quantum Materials Database"}, "values": {"sites": {"Hf": {"Vzz_1e21_V_per_m2": 6.53, "asymmetry": 0.53, "isotope": "177Hf", "quadrupole_coupling_size_MHz": 532, "highest_NQR_line_MHz": 111}, "Se1": {"Vzz_1e21_V_per_m2": 50.2, "asymmetry": 0.07}, "Se2": {"Vzz_1e21_V_per_m2": 51.1, "asymmetry": 0.06}, "S": {"Vzz_1e21_V_per_m2": -1.79, "asymmetry": 0.93, "Vzz_axis": "along b", "isotope": "33S", "quadrupole_coupling_size_MHz": 3.0, "highest_NQR_line_MHz": 1.71}}}, "ground_state": {"method": "r²SCAN+rVV10", "program": "dft", "energy_above_hull_meV_per_atom": 0, "magnetic_order": "none"}, "notes_on_the_results": {"notes": ["By Löwdin's projections, S's p orbital along the axis of Vzz holds 1.58 electrons, and the two across it 1.56 each on average. These counts move charge from anions to cations, so they compare only between sites with like neighbours, and to about 0.03 electron. In our tests an imbalance of under 0.2 electron followed the gradient poorly.", "Where the asymmetry is near 1, Vzz's sign and axis say little.", "The remaining notes are on the crystal's structure and ground state.", "At its size, the gap in r²SCAN+rVV10 is typically 20 to 40% too narrow, by our tests, and can be under half the real one."]}, "run_times": {"this_property": ["r²SCAN+rVV10 single point with electric field gradients (8 atoms, 210 k-points): 19 s on 4 vCPUs (AMD EPYC).", "r²SCAN+rVV10 single point (8 atoms, 210 k-points): 26 s on 4 vCPUs (AMD EPYC).", "Together these used 3.0 vCPU-minutes."]}}